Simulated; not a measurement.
{"formula": "SrLuCuS3", "space_group": "Cmcm", "property": "point defect", "of": {"defect": "Mn on Cu's site"}, "method": {"name": "r²SCAN supercell at one k-point, searched from several starting structures in PBEsol, corrected for its size, and set against HSE06's band edges", "program": "VASP 6.6.1, with our DFT code for the band edges and the permittivity, and pydefect 0.10.1 for the correction", "known_error": "Twenty-nine levels of Ti to Cu, nearly all in tetrahedral semiconductors, were 0.2 eV from measured ones on average, but both in gaps of over 3.5 eV were 0.8 too high; formation energies were 0.5 eV off for Schottky and Frenkel pairs, nearly all in halides, and a like calculation of neutral oxygen vacancies was 0.8 eV off."}, "notes": ["Charges from +4 to −2 were calculated, in a supercell of 60 atoms whose images lie 10.0 Å apart. There, at one mean-value k-point, away from Γ, VASP relaxed 38 defect structures with PBEsol, and then, with r²SCAN, the best at each charge that the defect held. A relaxation stops, often at its first step in the second functional, once it is predicted to gain under 4 meV more in the first or 8 meV in the second, and that gain is counted. One that runs out of steps may have up to 50 meV left. The size correction (after Kumagai and Oba) uses a static permittivity of 11.7 to 17.7 by axis.", "The remaining notes are on the crystal's structure and ground state.", "r²SCAN puts Cu's and Ag's filled d levels too high, so such a compound's gap is typically 0.6 to 1.1 eV too narrow, and can close."], "caution": "Some of these results are doubtful; see the notes after them.", "structure": {"cell": {"a": 3.889, "b": 12.977, "c": 10.01}, "sites": [["Sr", "4c", 0, 0.2518, 0.25], ["Lu", "4a", 0, 0, 0], ["Cu", "4c", 0, 0.5283, 0.25], ["S", "4c", 0, 0.9256, 0.25], ["S", "8f", 0, 0.3653, 0.5648]], "relaxed_in": "r²SCAN", "starting_structure": "a measured one from the Crystallography Open Database"}, "values": {"host_band_gap_eV": 2.27, "stable_charges": [1, 0], "further_charges_may_be_stable": true, "transition_levels": [{"charges": "+1/0", "above_valence_band_eV": 2.15, "below_conduction_band_eV": 0.12}], "formation_energy_with_fermi_level_at_valence_band_top_eV": {"+1": -0.6, "0": 1.55, "-1": 4.11}, "formation_energy_with_fermi_level_in_mid_gap_eV": 0.53, "growth_for_these_energies": {"favours_the_defect": "most", "chemical_potentials_from_elements_at_0_K_eV": {"Mn": -1.01, "Cu": 0.0}, "in_equilibrium_with": ["elemental Cu", "solid SrS from the Materials Project", "solid SrLu₂S₄ from the Materials Project", "solid MnS from the Materials Project"]}, "unpaired_electrons": {"+1": 5, "0": 4}}, "ground_state": {"method": "r²SCAN", "program": "our DFT code", "energy_above_hull_meV_per_atom": 0, "magnetic_order": "none"}, "notes_on_the_results": {"notes": ["Aligned by the mean electrostatic potential, HSE06's valence-band top lies 0.62 eV below r²SCAN's, and its conduction-band bottom 0.09 eV above r²SCAN's, whose gap is 1.56 eV with the supercell's settings. Unless it is said below, a deep level stays put while those edges move, so its depth changes by that edge's shift.", "No negative state was found to be stable in the gap (though the crossing (0/−1) lies only 0.30 eV inside the conduction band).", "At a charge of +1, with five unpaired electrons and 93% of the atoms' spin on one Mn, it has 4 S at 2.35 to 2.38 Å, where Cu had 4 S at 2.31 to 2.36 Å. At a charge of 0, with four unpaired electrons and 91% of the atoms' spin on one Mn, it has 4 S at 2.34 to 2.40 Å, where Cu had 4 S at 2.31 to 2.36 Å.", "Where Mn has a partly filled d or f shell, its levels are less sure, since r²SCAN misplaces such a shell. At a charge of −2 a state with four unpaired electrons lay lowest in PBEsol, but had some of its charge in a band. So the one that was kept, with two unpaired electrons, may be an excited state, and that charge more stable than it seems.", "With the Fermi level at the valence-band top, the formation energy is 1.54 eV at a charge of +3, 1.37 eV at +2 and 7.16 eV at −2. By these runs those charges are never stable, and in a larger cell the defect may not keep them.", "Elemental Mn is taken as antiferromagnetic, body-centred cubic δ-Mn. That came out below α-Mn, the real form at room temperature, in the collinear magnetic orders that we calculated. With the Fermi level less than 0.60 eV above the valence-band top its energy is below zero, so it would form until it had pushed the Fermi level back.", "At a charge of −1, where it isn't stable, the last carriers may be the band's own, which only so small a cell holds near the defect. Only the nearest neighbours are listed, so longer bonds may be left out.", "The remaining notes are on the crystal's structure and ground state.", "An estimate puts this formula's other structure higher. It rests on a stored DFT result in our DFT code's r²SCAN+rVV10, shifted by a fit to the scale of our DFT code's r²SCAN. Only the shift depends on a structure that a learned potential relaxed."]}, "run_times": {"this_property": ["Our DFT code, r²SCAN single point (12 atoms, 48 k-points): 11 s on 4 vCPUs (Intel Xeon).", "Our DFT code, HSE06 single point (12 atoms, 48 k-points): 44 s on 16 vCPUs (AMD EPYC).", "Our DFT code, r²SCAN single point with band energies (12 atoms, 96 k-points, bands at 4 k-points): 18 s on 4 vCPUs (Intel Xeon).", "Our DFT code, r²SCAN DFPT Γ-point phonons, permittivity and Born charges with their ground state (12 atoms, 81 k-points, further k-points of its own for the field's response): 51 s on 16 vCPUs (AMD EPYC).", "pydefect, finite-size charge corrections, 41 runs: 2 to 4 s each on 4 vCPUs, summing to 1.7 min.", "Its runs, timed or not, include those on the perfect crystal, and any on an element, but not those behind its hull of competing phases."]}}